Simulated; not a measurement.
{"formula": "LaPd4Cu2", "space_group": "I4/mmm", "property": "relaxed structure and formation energy", "method": {"name": "r²SCAN", "program": "dft", "known_error": "On alloys and other crystals with few anions or none in our tests, it missed measured formation enthalpies by 0.05 eV per atom and volumes by 1.5% on average. Its competing phases and elements may have used any of our builds. Put on one zero, their energies agreed within 0.13 meV per atom in nine of ten, but about one magnetic run in fifty ended in another state."}, "notes": ["The hull is built from a list of measured and predicted phases of these elements, in the same method. Most of those were relaxed by a learned potential and then loosely by DFT, which in a few left the potential's cell as it was.", "In our tests the cohesive energies of 22 transition metals missed by 0.4 eV per atom on average, and a compound carries its elements' errors in proportion.", "The states at the Fermi level are averaged over about 0.1 eV.", "The formation energy is relative to double hcp La, fcc Pd (ferromagnetic in r²SCAN, unlike the real metal; the moments lower that metal by about 10 meV per Pd atom) and fcc Cu.", "Our list of phases has no other structure of this formula, so none was compared."], "values": {"formation_energy_eV_per_atom": -0.45, "energy_above_hull_meV_per_atom": 75, "cohesive_energy_eV_per_atom": 4.47, "band_gap_eV": 0.0, "states_at_fermi_level_per_eV_per_atom": 0.38, "unenhanced_sommerfeld_coefficient_mJ_per_K2_per_mol_of_atoms": 0.89, "density_g_per_cm3": 9.92, "volume_Å3_per_atom": 16.55, "magnetic_order": "none", "dimensions_of_bonding": 3, "is_polar": false, "nearest_neighbours_Å": {"Cu–Cu": 2.62, "Pd–Pd": 2.7, "La–Pd": 2.8}, "neighbours": {"La": "12 Pd (4 at 2.80 and 8 at 3.24 Å)", "Pd": "4 Pd (2 at 2.70 and 2 at 2.76 Å), 4 Cu at 2.73 Å and 3 La (1 at 2.80 and 2 at 3.24 Å)", "Cu": "2 Cu at 2.62 Å and 8 Pd at 2.73 Å"}, "shortest_distances_of_other_pairs_Å": {"La–Cu": 3.57}, "lowest_mixture_of_other_formulas": [{"formula": "LaPd6Cu6", "space_group": "Immm", "share_of_atoms": 0.531, "formation_energy_eV_per_atom": -0.335, "structure_is_from": "Alexandria"}, {"formula": "La4Pd12Cu", "space_group": "Im-3m", "share_of_atoms": 0.347, "formation_energy_eV_per_atom": -0.788, "structure_is_by_analogy": true}, {"formula": "LaPd4Cu", "space_group": "Cmmm", "share_of_atoms": 0.122, "formation_energy_eV_per_atom": -0.602, "structure_is_by_analogy": true}], "energy_above_that_mixture_meV_per_atom": 75}, "structure": {"cell": {"a": 6.652, "c": 5.235}, "sites": [["La", "2a", 0, 0, 0], ["Pd", "8h", 0.2972, 0.2972, 0], ["Cu", "4d", 0, 0.5, 0.25]], "relaxed_in": "r²SCAN", "before_relaxation": {"source": "a calculated one from the Alexandria database", "space_group": "Immm", "cell": {"a": 5.285, "b": 6.647, "c": 6.8}, "sites": [["La", "2a", 0, 0, 0], ["Pd", "8l", 0, 0.2961, 0.2989], ["Cu", "4f", 0.2474, 0.5, 0]]}}, "notes_on_the_results": {"notes": ["DFT reaches this structure both by itself and after a learned potential has taken the relaxation's first steps. No distortion of lower symmetry was looked for, except any that an order of spins or orbitals brings, so the crystal may be unstable against one.", "The crystal's relaxation began in space group Immm with 7 atoms in the primitive cell, and ended within 0.03 Å of the higher symmetry of space group I4/mmm.", "No lower state came from starting with parallel spins."]}, "run_times": {"relaxation_and_ground_state": ["The learned potential PET-MAD, first guess at the structure, which DFT may not use (7 atoms): 12 s on 4 vCPUs (AMD EPYC).", "r²SCAN single point, 5 runs (7 atoms): from 6 s (320 k-points, light settings) to 25 s (320 k-points, spin-polarised, light settings) on 4 vCPUs, summing to 65 s.", "r²SCAN relaxation, 2 runs (7 atoms): 8 s (320 k-points, 7 steps) and 9 s (768 k-points, 5 steps) on 16 vCPUs (AMD EPYC).", "r²SCAN relaxation (7 atoms, 5×5×5 k-mesh, 5 steps): 14 s on 4 vCPUs (Intel Xeon).", "r²SCAN single point with band energies (7 atoms, 360 k-points, bands at 317 k-points): 6 s on 16 vCPUs (AMD EPYC).", "Together these used 12 vCPU-minutes."]}}